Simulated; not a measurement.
{"formula": "CoSb2O6", "space_group": "P4_2/mnm", "property": "sound speeds, the Debye temperature, and rough estimates of the thermal conductivity", "method": {"name": "Christoffel's equation for sound, starting from the crystal as relaxed in PBE+D3", "program": "dft", "in_general": "The elastic constants, from strained cells in the ground state's own method, give the speeds and the Debye temperature. Cahill's model gives the conductivity of a glass, and Slack's formula a rough one for the crystal, with no scattering calculated and the anharmonicity guessed from Poisson's ratio. In our test on 51 measured crystals, with r²SCAN's elastic constants, Slack's was typically off by a factor of 2.6, either way. The ground state's own program gives the stresses. Our own scripts fit the elastic constants to them, and apply the published formulas.", "caveats": ["The ground state's runs didn't search the filling of the open d or f shell, so a state of lower energy, perhaps with a gap, may have been missed."]}, "caution": "Some of these results are doubtful; see the notes after them.", "values": {"longitudinal_sound_speed_of_a_polycrystal_in_km/s": null, "shear_sound_speed_of_a_polycrystal_in_km/s": null, "Debye_mean_of_the_sound_speeds_in_km/s": null, "highest_sound_speed_in_any_direction_in_km/s": null, "lowest_sound_speed_in_any_direction_in_km/s": null, "acoustic_impedance_of_a_polycrystal_in_MRayl": null, "Debye_temperature_from_the_elastic_constants_in_K": null, "least_lattice_thermal_conductivity_at_300_K_by_Cahill's_model_in_W/(m_K)": null, "lattice_thermal_conductivity_at_300_K_by_Slack's_formula_in_W/(m_K)": null}, "structure": {"cell": {"a": 4.695, "c": 9.489}, "sites": [["Co", "2a", 0, 0, 0], ["Sb", "4e", 0, 0, 0.3329], ["O", "4f", 0.3072, 0.3072, 0], ["O", "8j", 0.3035, 0.3035, 0.3291]], "relaxed_in": "PBE+D3", "starting_structure": "a measured one from the Crystallography Open Database"}, "notes_on_the_results": {"notes": ["Sound, from the elastic constants by the DFT code's PBE+D3: not settled. A strained cell lies 5.4 meV per atom higher than it would if its stress were linear in the strain, so the stresses give no reliable elastic constants. That can happen where a strain lets an open shell's orbitals or spins settle into another state, or where the crystal is near an instability."], "on_the_method": {"caveats": ["D3's coefficients change steeply with this crystal's size, which may have given it a false cell, energy, modulus or magnetic order."]}}, "run_times": {"this_calculation": ["PBE+D3 relaxation in a fixed cell for the elastic constants, 7 runs (36 atoms, 432 k-points, spin-polarised): from 8.5 min (4 steps) to 75 min (11 steps) on 16 vCPUs, summing to 2.8 h."]}}